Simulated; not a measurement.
{"formula": "RhSnS3", "space_group": "P2_1/m", "property": "plasma frequency and Fermi velocity", "method": {"name": "r²SCAN+rVV10", "program": "The DFT code and BoltzTraP2 26.3.1", "known_error": "In our tests on 28 metals, its plasma frequencies missed the measured ones by 13% in the median and were mostly too high, most of all in the magnets Fe and FeSn, at 1.7 and 2.6 times the measured."}, "notes": ["BoltzTraP2 interpolated the bands from 290 irreducible k-points. The sums over the Fermi surface are at 300 K, without spin–orbit coupling. The plasma frequency is Drude's, unscreened. All electrons are taken to have one mean free path λ, which isn't calculated. Correlations that make electrons heavier are left out."], "values": {"plasma_frequency_eV": 1.83, "rms_fermi_velocity_1e5_m_per_s": 2.61, "resistivity_times_mean_free_path_1e-16_ohm_m2": 40.5, "lowest_plasma_frequency_eV": 1.42, "highest_plasma_frequency_eV": 2.39, "resistivity_times_mean_free_path_along_best_axis_1e-16_ohm_m2": 25.7, "resistivity_times_mean_free_path_along_worst_axis_1e-16_ohm_m2": 65.5}, "structure": {"cell": {"a": 6.312, "b": 3.631, "c": 8.632, "beta": 90.89}, "sites": [["Rh", "2e", 0.0817, 0.25, 0.1721], ["Sn", "2e", 0.4152, 0.25, 0.7982], ["S", "2e", 0.0533, 0.25, 0.6792], ["S", "2e", 0.3866, 0.25, 0.3386], ["S", "2e", 0.7887, 0.25, 0.9877]], "relaxed_in": "r²SCAN+rVV10", "starting_structure": "a calculated one from the Alexandria database"}, "ground_state": {"method": "r²SCAN+rVV10", "program": "dft", "energy_above_hull_meV_per_atom": 89, "magnetic_order": "none"}, "notes_on_the_results": {"notes": ["The plasma frequency is 2.39 eV along b, 1.52 at 7° from [10−1] and 1.42 at 24° from [101], with a root mean square of 1.83. On their own k-mesh, these sums have 0.37 states per eV and atom at the Fermi level.", "The resistivity times λ is 25.7 × 10⁻¹⁶ Ω m² along b, 50.1 at 3° from [10−1] and 65.5 at 20° from [101], with a harmonic mean of 40.5."]}, "run_times": {"this_property": ["r²SCAN+rVV10 single point with band energies, 3 runs (10 atoms, 240 k-points): from 9 s (bands at 105 k-points) to 13 s (bands at 320 k-points) on 16 vCPUs (AMD EPYC), summing to 35 s.", "BoltzTraP2, band interpolation and Boltzmann transport, 2 runs (10 atoms, 2 bands): 2 s (290 irreducible k-points) and 3 s (105 irreducible k-points) on 4 vCPUs (AMD EPYC).", "Together these used 9.7 vCPU-minutes."]}}